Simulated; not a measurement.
{"formula": "Hg3In4I4", "space_group": "P-1", "property": "electric field gradients and quadrupole couplings", "method": {"name": "r²SCAN+rVV10", "program": "dft", "known_error": "These runs use's own PAW data, which differ from the ground state's."}, "notes": ["The gradients are for atoms at rest. Vzz is the tensor's principal value of largest size. A coupling is the size of eQVzz/h, for the isotope's tabulated quadrupole moment Q (Stone, IAEA, INDC(NDS)-0833, 2021). A site's number counts its element's sites in the structure's order.", "Spin–orbit coupling is left out, which can move the gradients at and beside Hg, In and I. In our tests it moved some heavy elements' by next to nothing, and Bi's in Bi₂Se₃ by over half."], "caution": "The crystal's structure or ground state is in some doubt; see the notes after the results.", "structure": {"cell": {"a": 6.61, "b": 6.644, "c": 9.399, "alpha": 71.82, "beta": 78.9, "gamma": 74.02}, "sites": [["Hg", "1a", 0, 0, 0], ["Hg", "2i", 0.3866, 0.0793, 0.1382], ["In", "2i", 0.1835, 0.5381, 0.198], ["In", "2i", 0.3353, 0.7409, 0.4507], ["I", "2i", 0.1898, 0.1791, 0.5464], ["I", "2i", 0.2587, 0.5499, 0.8209]], "relaxed_in": "r²SCAN+rVV10", "starting_structure": "a calculated one from the Alexandria database"}, "values": {"sites": {"Hg1": {"Vzz_1e21_V_per_m2": -9.87, "asymmetry": 0.66, "Vzz_axis": "at 16° to its shortest bond (to In)", "isotope": "201Hg", "quadrupole_coupling_size_MHz": 92.4, "highest_NQR_line_MHz": 49.4}, "Hg2": {"Vzz_1e21_V_per_m2": 6.31, "asymmetry": 0.59, "Vzz_axis": "at 74° to its shortest bond (to Hg)", "isotope": "201Hg", "quadrupole_coupling_size_MHz": 59.1, "highest_NQR_line_MHz": 31.2}, "In1": {"Vzz_1e21_V_per_m2": 4.0, "asymmetry": 0.25, "isotope": "115In", "quadrupole_coupling_size_MHz": 74.7, "highest_NQR_line_MHz": 12.4}, "In2": {"Vzz_1e21_V_per_m2": 3.43, "asymmetry": 0.37, "isotope": "115In", "quadrupole_coupling_size_MHz": 64.0, "highest_NQR_line_MHz": 10.5}, "I1": {"Vzz_1e21_V_per_m2": -8.36, "asymmetry": 0.21, "isotope": "127I", "quadrupole_coupling_size_MHz": 139, "highest_NQR_line_MHz": 41.3}, "I2": {"Vzz_1e21_V_per_m2": -17.2, "asymmetry": 0.09, "isotope": "127I", "quadrupole_coupling_size_MHz": 286, "highest_NQR_line_MHz": 85.6}}}, "ground_state": {"method": "r²SCAN+rVV10", "program": "dft", "energy_above_hull_meV_per_atom": 45, "magnetic_order": "none"}, "notes_on_the_results": {"notes": ["We haven't compared a gradient at Hg1 and Hg2 with measurement, so the known error doesn't cover it.", "The remaining notes are on the crystal's structure and ground state.", "At its size, the gap in r²SCAN+rVV10 is typically 20 to 40% too narrow, by our tests, and can be under half the real one."]}, "run_times": {"this_property": ["r²SCAN+rVV10 single point with electric field gradients (11 atoms, 120 k-points): 33 s on 4 vCPUs (Intel Xeon)."]}}